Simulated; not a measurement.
{"formula": "La3Ni2", "space_group": "C2/m", "property": "relaxed structure and formation energy", "method": {"name": "r²SCAN", "program": "dft", "known_error": "On alloys and other crystals with few anions or none in our tests, it missed measured formation enthalpies by 0.05 eV per atom and volumes by 1.5% on average. Its competing phases and elements may have used any of our builds. Put on one zero, their energies agreed within 0.13 meV per atom in nine of ten, but about one magnetic run in fifty ended in another state."}, "notes": ["A learned potential took the relaxation's first steps, and DFT finished it. No distortion of lower symmetry was looked for, except any that an order of spins or orbitals brings, so the crystal may be unstable against one.", "The hull is built from a list of measured and predicted phases of these elements, in the same method. Most of those were relaxed by a learned potential and then loosely by DFT, which in a few left the potential's cell as it was.", "In our tests the cohesive energies of 22 transition metals missed by 0.4 eV per atom on average, and a compound carries its elements' errors in proportion.", "The states at the Fermi level are averaged over about 0.1 eV.", "A label such as La1 counts that element's sites, in the structure's order.", "The formation energy is relative to double hcp La and ferromagnetic fcc Ni."], "caution": "Some of these results are doubtful; see the notes after them.", "values": {"formation_energy_eV_per_atom": -0.227, "energy_above_hull_meV_per_atom": 5, "cohesive_energy_eV_per_atom": 4.45, "band_gap_eV": 0.0, "states_at_fermi_level_per_eV_per_atom": 0.79, "unenhanced_sommerfeld_coefficient_mJ_per_K2_per_mol_of_atoms": 1.87, "density_g_per_cm3": 6.81, "volume_Å3_per_atom": 26.03, "magnetic_order": "ferromagnetic", "kind_of_order_is_decided_in_this_method": false, "net_moment_μB_per_formula_unit": 0.33, "dimensions_of_bonding": 3, "is_polar": false, "nearest_neighbours_Å": {"Ni–Ni": 2.73, "La–Ni": 2.79}, "neighbours": {"La1": "3 Ni (2 at 2.79 and 1 at 3.09 Å) and 11 La at 3.75 to 3.98 Å", "La2": "4 Ni (2 at 2.95 and 2 at 3.00 Å) and 10 La at 3.63 to 3.94 Å [1 more Ni at 3.89 Å]", "La3": "7 Ni (6 at 2.92 to 2.99 and 1 at 3.62 Å) and 9 La at 3.54 to 3.98 Å", "Ni1": "2 Ni at 2.73 and 2.75 Å and 7 La at 2.92 to 3.09 Å", "Ni2": "1 Ni at 2.73 Å and 7 La (6 at 2.79 to 2.99 and 1 at 3.62 Å)"}, "lowest_mixture_of_other_formulas": [{"formula": "LaNi", "space_group": "Cmcm", "share_of_atoms": 0.5, "formation_energy_eV_per_atom": -0.264, "structure_is_from": "the Materials Project"}, {"formula": "La7Ni3", "space_group": "P6_3mc", "share_of_atoms": 0.5, "formation_energy_eV_per_atom": -0.2, "structure_is_from": "the Materials Project"}], "energy_above_that_mixture_meV_per_atom": 5}, "structure": {"cell": {"a": 14.037, "b": 3.81, "c": 10.349, "beta": 109.83}, "sites": [["La", "4i", 0.1072, 0, 0.182], ["La", "4i", 0.3596, 0, 0.1328], ["La", "4i", 0.3713, 0, 0.4891], ["Ni", "4i", 0.0317, 0, 0.6414], ["Ni", "4i", 0.2388, 0, 0.7347]], "relaxed_in": "r²SCAN", "before_relaxation": {"source": "a calculated one from the Open Quantum Materials Database", "space_group": "C2/m", "cell": {"a": 13.73, "b": 3.84, "c": 10.049, "beta": 107.34}, "sites": [["La", "4i", 0.0981, 0, 0.175], ["La", "4i", 0.3537, 0, 0.1302], ["La", "4i", 0.3705, 0, 0.4992], ["Ni", "4i", 0.0349, 0, 0.6418], ["Ni", "4i", 0.2436, 0, 0.7291]]}}, "notes_on_the_results": {"notes": ["Another structure of this formula, one built by analogy with a form of La₃Pt₂, in space group R-3, lies 21 meV per atom above the crystal.", "The magnetic order is undecided, since a rougher run with opposed spins, which are slight within the atomic spheres, ended near or below parallel spins and wasn't followed up. DFT often gives a metal weak moments that the real one lacks, so this one's may not be real."]}, "run_times": {"relaxation_and_ground_state": ["The learned potential PET-OMat, first guess at the structure, which DFT may not use (10 atoms): 7 s on 4 vCPUs (Intel Xeon).", "r²SCAN single point, 2 runs (10 atoms): 16 s (120 k-points, light settings) and 23 s (36 k-points, spin-polarised) on 4 vCPUs (AMD EPYC).", "r²SCAN single point, 11 runs: from 12 s (10 atoms, 120 k-points, spin-polarised, light settings) to 69 s (20 atoms, 72 k-points, spin-polarised, light settings) on 16 vCPUs (AMD EPYC), summing to 5.1 min.", "r²SCAN relaxation, 3 runs (10 atoms): from 23 s (144 k-points, 7 steps) to 53 s (180 k-points, spin-polarised, 9 steps) on 16 vCPUs (AMD EPYC), summing to 1.9 min.", "r²SCAN single point with band energies (10 atoms, 400 k-points, bands at 241 k-points, spin-polarised): 83 s on 16 vCPUs (AMD EPYC).", "Together these used 2.3 vCPU-hours."]}}